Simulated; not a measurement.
{"material": "amorphous SiO₂/largely crystalline HfO₂ with an oxide layer of 75% Pb and 25% V", "family": "dipole layers between amorphous silica and largely crystalline hafnia", "design": {"dopant": "Pb", "codopant": "V", "share": 25}, "added_cations_1e14_per_cm2": {"Pb": 5.44, "V": 1.81}, "method": "Learned potentials made this structure. NEP89 quenched the two films, and PET-MAD relaxed them, and then, with every mass set to 25 u, melted the middle of the stack at 5000 K, held it at 3200 K for 4.5 ps, cooled it to 1400 K in 9 ps and then to 100 K, and relaxed it. r²SCAN at 500 eV (PAW, Γ point, dipole correction) then relaxed it for up to 12 steps, towards 0.12 eV/Å. Atoms tagged 0 stayed where the potentials put them, and those tagged 2 moved as one body. The undoped stacks' and crystalline oxides' values were calculated beforehand in the DFT code, with the same PAW files. A threshold shift is the vacuum step of a blank, which is the same stack with a layer of HfO₂, less this stack's.", "check_against_measurements": "This method missed its check: for six elements, differences between mean shifts were 0.32 V off, where 0.25 was allowed and predicting no change gives 0.44. That supports a large change's direction, and not its size. The other quantities are unchecked. No measured shift was compared for Pb. No measured shift was compared for V.", "limits": "There is no silicon channel, gate metal or fixed charge, and the layer was put at the interface by hand. The potentials have no explicit long-range electrostatics. PET-MAD's energies favour large dipoles more than r²SCAN's do, so it probably exaggerates differences between layers. The slab's free faces can set its gap. The melt's height is fixed by an assumed volume for each oxide, which the added thickness mostly repeats.", "note": "This is one small glass. Its step scatters from glass to glass by 0.6 to 1.2 V, depending on the layer, so only the mean of many is a prediction. A state's shares are as the DFT code divides it among the atoms, and another division would give other shares.", "zero_of_the_shifts": "The blank only adds HfO₂ to HfO₂, which should shift nothing, yet its vacuum step lies 0.26 ± 0.05 V from that of the stack with no layer, for an unknown cause. So the zero of these shifts is unsure by about that much, and those from the blank were mostly more negative than the measured ones.", "threshold_shift_of_all_cells_V": {"mean": -0.784, "standard_error": 0.07, "cells": 127, "mean_from_the_stack_with_no_layer": -0.523}, "r2SCAN": {"vacuum_step_hafnia_less_silica_eV": 0.288, "slab_gap_eV": 2.155, "highest_filled_state_shares": {"O": 0.72, "Si": 0.0, "Hf": 0.03, "Pb": 0.24, "V": 0.01}, "lowest_empty_state_shares": {"O": 0.27, "Si": 0.03, "Hf": 0.01, "Pb": 0.0, "V": 0.7}, "threshold_shift_V": -1.295, "largest_force_left_eV_per_angstrom": 0.106, "dopants": {"Pb": {"effective_coordination_number": 3.44, "oxygen_bond_angstrom": 2.309, "share_of_its_oxygens_on_Si": 0.0, "share_of_its_oxygens_on_Hf": 0.94}, "V": {"effective_coordination_number": 3.76, "oxygen_bond_angstrom": 1.703, "share_of_its_oxygens_on_Si": 0.25, "share_of_its_oxygens_on_Hf": 0.5}}, "Si_O_Si_bridges": 47, "oxygens_on_one_Si": 2, "O_O_bonds": 0}, "structure_from_the_learned_potentials": {"cell_angstrom": [10.5, 10.5, 30.0], "elements": "O Si O Si O O O O O O Si O Si O O O O Si O Si O O O Si O O Si O O O O Si Si Si O O Si O Si O O O O O O O Si Si Si O Si O Si Si O Si O O O O Si O Si Si O O O O O O Si O O Hf O O Hf Hf Hf Hf O Hf O O Hf O Hf Hf Hf Hf O Hf O O O Hf O O Hf Hf O O O O O O O O O O O Hf Hf O O O O O Hf O Hf Hf O Hf Hf O O O Hf O O O O O O O Hf O O O O O O O O O O O Pb O O O Pb Pb Pb Pb O O V O O Pb V", "tags": "0111001110100100101001000110011000001110001100011101000001111011111110112112122221121222211112211221122221221212112122212112111222211211111212111111111111111111111", "positions_angstrom": [[3.092, 1.121, 7.715], [0.33, 8.656, 11.479], [5.368, 5.878, 9.872], [5.821, 9.07, 10.916], [2.183, 6.984, 5.924], [3.866, 6.94, 7.964], [1.752, 2.191, 9.756], [10.218, 8.183, 10.055], [2.795, 0.766, 11.727], [9.058, 6.115, 8.633], [2.839, 9.892, 10.85], [5.565, 9.463, 7.556], [1.804, 0.98, 8.68], [0.171, 5.688, 10.575], [3.583, 2.873, 5.901], [0.832, 9.074, 6.562], [9.455, 1.548, 10.069], [8.568, 6.41, 7.122], [1.965, 10.106, 9.509], [7.041, 9.083, 8.118], [3.903, 4.361, 8.198], [10.421, 7.486, 12.543], [1.005, 6.893, 8.235], [4.42, 4.039, 6.684], [9.868, 6.897, 6.233], [5.503, 7.747, 11.756], [6.865, 1.174, 11.834], [9.535, 0.22, 5.554], [8.294, 2.97, 8.183], [0.528, 2.047, 12.113], [4.357, 9.582, 10.453], [8.001, 0.454, 6.087], [0.483, 0.132, 6.289], [3.167, 1.306, 6.11], [6.786, 10.088, 5.349], [8.024, 4.979, 6.5], [2.96, 5.017, 11.771], [7.124, 5.817, 11.863], [8.036, 4.554, 12.293], [7.524, 7.674, 7.364], [7.779, 2.079, 5.908], [0.487, 0.898, 7.736], [6.87, 8.848, 9.698], [9.51, 5.026, 12.828], [7.997, 10.326, 7.616], [5.934, 3.531, 6.89], [3.774, 6.914, 6.32], [8.203, 2.565, 9.763], [1.994, 2.132, 11.358], [1.971, 8.734, 11.605], [7.532, 3.424, 6.832], [4.44, 5.423, 12.308], [3.947, 5.738, 9.071], [5.308, 9.598, 5.959], [4.627, 8.132, 5.608], [0.841, 7.464, 6.711], [4.285, 0.281, 5.542], [6.879, 1.722, 10.28], [6.548, 10.104, 11.897], [10.2, 10.09, 11.832], [9.769, 1.129, 11.598], [4.343, 5.45, 5.856], [10.365, 6.709, 9.366], [5.62, 6.177, 11.455], [8.284, 3.762, 10.876], [1.71, 5.578, 12.653], [2.828, 3.408, 11.822], [2.845, 5.632, 10.257], [8.396, 1.364, 12.442], [1.712, 0.873, 5.477], [0.189, 5.907, 12.18], [5.938, 7.104, 16.402], [3.779, 3.105, 22.644], [4.984, 1.148, 18.256], [4.76, 8.193, 20.8], [8.979, 8.352, 24.599], [3.03, 3.186, 16.559], [10.276, 3.101, 24.227], [2.365, 8.353, 23.126], [5.028, 3.101, 24.229], [6.5, 10.101, 22.837], [1.817, 10.233, 20.246], [1.545, 1.649, 16.59], [9.028, 6.6, 22.641], [8.998, 10.174, 20.363], [8.979, 1.354, 24.599], [10.276, 6.6, 24.227], [10.277, 10.1, 24.228], [7.613, 1.351, 23.123], [2.376, 10.254, 17.002], [0.98, 9.789, 15.491], [3.649, 3.056, 20.492], [7.457, 8.631, 20.975], [9.028, 10.1, 22.642], [3.73, 8.354, 24.602], [6.937, 3.023, 20.295], [2.48, 1.485, 21.07], [3.73, 4.858, 24.603], [2.364, 4.854, 23.127], [5.702, 9.817, 20.733], [10.34, 5.856, 19.883], [0.92, 4.851, 24.649], [3.73, 1.354, 24.602], [8.98, 4.853, 24.6], [1.251, 6.603, 22.838], [3.186, 8.441, 16.48], [9.03, 3.101, 22.641], [6.173, 8.35, 24.647], [7.587, 1.153, 21.025], [6.501, 3.101, 22.838], [5.145, 1.504, 20.401], [5.027, 10.1, 24.228], [1.023, 7.39, 19.247], [2.933, 6.766, 19.037], [6.172, 1.351, 24.65], [9.456, 4.483, 16.733], [1.25, 3.101, 22.84], [1.251, 10.103, 22.839], [7.614, 4.851, 23.124], [8.721, 3.122, 19.337], [2.363, 1.352, 23.128], [4.253, 6.256, 20.483], [8.563, 10.469, 18.501], [7.613, 8.352, 23.124], [4.188, 6.825, 17.314], [2.706, 4.816, 20.98], [1.191, 9.308, 18.449], [3.779, 10.102, 22.643], [5.027, 6.6, 24.227], [6.5, 6.601, 22.837], [3.779, 6.604, 22.643], [7.734, 4.921, 20.984], [0.12, 0.744, 20.318], [0.922, 8.352, 24.651], [5.74, 1.892, 12.731], [6.527, 2.464, 18.333], [8.606, 6.71, 20.36], [1.403, 4.191, 15.536], [3.717, 2.858, 18.459], [0.922, 1.35, 24.651], [3.278, 0.094, 18.89], [6.172, 4.85, 24.649], [5.398, 6.253, 18.853], [5.251, 4.266, 20.536], [8.063, 7.016, 18.479], [4.538, 3.24, 14.964], [1.997, 8.369, 20.943], [7.262, 3.902, 13.552], [0.143, 1.284, 14.998], [9.907, 8.353, 20.231], [1.289, 3.942, 18.108], [0.771, 6.65, 17.202], [1.489, 7.639, 15.166], [0.148, 3.496, 20.325], [7.004, 5.348, 17.376], [8.603, 1.984, 17.487], [6.788, 1.839, 15.328], [5.926, 9.892, 18.737], [0.558, 4.855, 16.892], [4.002, 1.034, 16.53], [3.642, 5.115, 16.654], [7.439, 8.795, 17.178], [6.01, 2.77, 14.267]]}, "structure_after_r2SCAN": {"cell_angstrom": [10.5, 10.5, 30.0], "elements": "O Si O Si O O O O O O Si O Si O O O O Si O Si O O O Si O O Si O O O O Si Si Si O O Si O Si O O O O O O O Si Si Si O Si O Si Si O Si O O O O Si O Si Si O O O O O O Si O O Hf O O Hf Hf Hf Hf O Hf O O Hf O Hf Hf Hf Hf O Hf O O O Hf O O Hf Hf O O O O O O O O O O O Hf Hf O O O O O Hf O Hf Hf O Hf Hf O O O Hf O O O O O O O Hf O O O O O O O O O O O Pb O O O Pb Pb Pb Pb O O V O O Pb V", "tags": "0111001110100100101001000110011000001110001100011101000001111011111110112112122221121222211112211221122221221212112122212112111222211211111212111111111111111111111", "positions_angstrom": [[3.092, 1.121, 7.715], [0.38, 8.664, 11.478], [5.388, 5.887, 9.834], [5.853, 9.07, 10.922], [2.183, 6.984, 5.924], [3.866, 6.94, 7.964], [1.771, 2.206, 9.729], [10.226, 8.2, 10.06], [2.815, 0.773, 11.692], [9.058, 6.115, 8.633], [2.872, 9.891, 10.826], [5.565, 9.463, 7.556], [1.804, 0.98, 8.68], [0.23, 5.73, 10.583], [3.583, 2.873, 5.901], [0.832, 9.074, 6.562], [9.465, 1.49, 10.058], [8.568, 6.41, 7.122], [1.991, 10.104, 9.487], [7.041, 9.083, 8.118], [3.903, 4.361, 8.198], [10.498, 7.518, 12.559], [1.005, 6.893, 8.235], [4.42, 4.039, 6.684], [9.868, 6.897, 6.233], [5.566, 7.73, 11.742], [6.919, 1.175, 11.892], [9.535, 0.22, 5.554], [8.294, 2.97, 8.183], [0.556, 2.089, 12.065], [4.392, 9.576, 10.444], [8.001, 0.454, 6.087], [0.483, 0.132, 6.289], [3.167, 1.306, 6.11], [6.786, 10.088, 5.349], [8.024, 4.979, 6.5], [3.026, 5.016, 11.778], [7.206, 5.797, 11.762], [8.176, 4.588, 12.221], [7.524, 7.674, 7.364], [7.779, 2.079, 5.908], [0.487, 0.898, 7.736], [6.89, 8.852, 9.691], [9.614, 5.065, 12.812], [7.997, 10.326, 7.616], [5.934, 3.531, 6.89], [3.774, 6.914, 6.32], [8.249, 2.55, 9.77], [2.019, 2.146, 11.332], [2.025, 8.715, 11.559], [7.532, 3.424, 6.832], [4.523, 5.397, 12.273], [3.947, 5.738, 9.071], [5.308, 9.598, 5.959], [4.627, 8.132, 5.608], [0.841, 7.464, 6.711], [4.285, 0.281, 5.542], [6.905, 1.781, 10.349], [6.572, 10.109, 11.891], [10.294, 10.108, 11.839], [9.816, 1.128, 11.604], [4.343, 5.45, 5.856], [10.366, 6.723, 9.376], [5.688, 6.162, 11.416], [8.445, 3.773, 10.828], [1.799, 5.596, 12.663], [2.876, 3.407, 11.801], [2.87, 5.633, 10.265], [8.459, 1.34, 12.456], [1.712, 0.873, 5.477], [0.29, 5.955, 12.196], [6.843, 7.584, 16.535], [4.776, 3.569, 22.776], [5.874, 1.597, 18.384], [5.743, 8.66, 20.93], [9.976, 8.816, 24.731], [3.767, 3.628, 16.794], [11.273, 3.564, 24.359], [3.362, 8.817, 23.258], [6.025, 3.565, 24.361], [7.497, 10.565, 22.969], [2.773, 10.698, 20.425], [2.331, 2.03, 16.703], [10.025, 7.064, 22.773], [9.954, 10.637, 20.474], [9.976, 1.818, 24.731], [11.273, 7.064, 24.359], [11.274, 10.564, 24.36], [8.61, 1.815, 23.255], [3.254, 10.658, 17.162], [1.832, 10.121, 15.678], [4.625, 3.524, 20.65], [8.434, 9.103, 21.102], [10.025, 10.564, 22.774], [4.727, 8.818, 24.734], [7.895, 3.482, 20.416], [3.454, 1.948, 21.205], [4.727, 5.322, 24.735], [3.361, 5.318, 23.259], [6.673, 10.292, 20.878], [11.276, 6.317, 19.959], [1.917, 5.315, 24.781], [4.727, 1.818, 24.734], [9.977, 5.317, 24.732], [2.248, 7.067, 22.97], [4.076, 8.854, 16.595], [10.027, 3.565, 22.773], [7.17, 8.814, 24.779], [8.559, 1.612, 21.146], [7.498, 3.564, 22.97], [6.102, 1.96, 20.527], [6.024, 10.564, 24.36], [1.973, 7.862, 19.406], [3.871, 7.226, 19.155], [7.169, 1.815, 24.782], [10.294, 5.008, 16.838], [2.248, 3.565, 22.972], [2.248, 10.567, 22.971], [8.611, 5.315, 23.256], [9.666, 3.544, 19.41], [3.36, 1.816, 23.259], [5.196, 6.736, 20.607], [9.532, 10.958, 18.605], [8.61, 8.816, 23.256], [5.094, 7.237, 17.431], [3.673, 5.283, 21.106], [2.112, 9.762, 18.623], [4.776, 10.566, 22.775], [6.024, 7.064, 24.359], [7.497, 7.065, 22.968], [4.776, 7.068, 22.775], [8.734, 5.365, 21.097], [1.075, 1.207, 20.462], [1.919, 8.815, 24.783], [5.869, 1.852, 12.892], [7.415, 2.936, 18.453], [9.558, 7.179, 20.494], [2.232, 4.72, 15.681], [4.591, 3.287, 18.628], [1.919, 1.814, 24.783], [4.207, 0.518, 19.039], [7.169, 5.314, 24.781], [6.323, 6.717, 18.971], [6.229, 4.737, 20.658], [8.97, 7.5, 18.627], [4.967, 3.512, 15.011], [2.977, 8.813, 21.079], [7.464, 3.908, 13.476], [0.953, 1.539, 15.131], [10.876, 8.814, 20.383], [2.156, 4.366, 18.207], [1.688, 7.128, 17.314], [2.419, 8.015, 15.289], [1.066, 3.944, 20.473], [7.911, 5.821, 17.502], [9.448, 2.442, 17.559], [7.208, 2.023, 15.442], [6.872, 10.373, 18.867], [1.398, 5.35, 17.032], [4.809, 1.453, 16.705], [4.557, 5.511, 16.785], [8.347, 9.26, 17.32], [6.334, 2.82, 14.344]]}, "run_times": ["melt and quench of 2 cells with the learned potential PET-MAD, 64 runs (163 atoms): 3,244 to 5,828 s each on 4 vCPUs (AMD EPYC, Intel Xeon).", "r²SCAN relaxation, 127 runs (163 atoms): 108 to 819 s each on 16 vCPUs (AMD EPYC, Intel Xeon).", "HSE06 single point, 4 runs (163 atoms): 756 to 891 s each on 16 vCPUs (AMD EPYC)."]}